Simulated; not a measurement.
{"formula": "Cu3NbSeS3", "space_group": "R3m", "property": "dielectric response", "method": {"name": "r²SCAN perturbation theory, at 0 K", "program": "dft", "known_error": "In our tests against measurements, in r²SCAN, electronic permittivities over 5, in transition metals' compounds, were typically 16% too high (12 crystals), and static ones under 20 in those compounds were 13% off (10, mostly measured at room temperature)."}, "notes": ["Our six compounds of Cu had electronic permittivities 15 to 38% too high.", "The indices and the reflectance, at normal incidence, hold well below the gap and above the vibrations, and the polarisability is by Clausius and Mossotti's relation. A single permittivity is a mean over directions, and the single index and the reflectance follow from the mean electronic permittivity. The principal indices are listed lowest first, and the birefringence is their spread.", "Tensors have x along a and y in the plane of a and b, and a Born tensor is that of the atom at its site's listed position, with a row for each direction of the field.", "The listed frequencies are harmonic, at Γ and transverse, with each degenerate set given once. Stability away from Γ wasn't calculated.", "The static permittivity is for a cell that keeps its shape, so it leaves out any part from a piezoelectric strain.", "The remaining notes are on the crystal's structure and ground state.", "r²SCAN puts Cu's and Ag's filled d levels too high, so such a compound's gap is typically 0.6 to 1.1 eV too narrow, and can close."], "caution": "Some of these results are doubtful; see the notes after them.", "structure": {"cell": {"a": 7.885, "c": 9.412}, "sites": [["Cu", "9b", 0.1637, 0.8363, 0], ["Nb", "3a", 0, 0, 0.1705], ["Se", "3a", 0, 0, 0.4296], ["S", "9b", 0.1743, 0.8257, 0.7528]], "relaxed_in": "r²SCAN", "starting_structure": "a calculated one from the Open Quantum Materials Database"}, "values": {"static_permittivity": 6.65, "electronic_permittivity": 6.35, "ionic_permittivity": 0.3, "refractive_index": 2.52, "principal_refractive_indices": [2.514, 2.514, 2.531], "birefringence": 0.017, "reflectance_below_the_gap": 0.186, "electronic_polarisability_Å3_per_formula_unit": 25.8, "static_permittivity_tensor": [[6.64, 0, 0], [0, 6.64, 0], [0, 0, 6.66]], "electronic_permittivity_tensor": [[6.32, 0, 0], [0, 6.32, 0], [0, 0, 6.41]], "born_charges_e": [{"site": "Cu", "mean": 0.25, "tensor": [[0.23, 0.08, 0.23], [0.08, 0.33, -0.13], [0.18, -0.1, 0.2]]}, {"site": "Nb", "mean": 2.08, "tensor": [[2.13, 0, 0], [0, 2.13, 0], [0, 0, 1.97]]}, {"site": "Se", "mean": -0.65, "tensor": [[-0.25, 0, 0], [0, -0.25, 0], [0, 0, -1.46]]}, {"site": "S", "mean": -0.73, "tensor": [[-1.22, 0.54, -0.43], [0.54, -0.6, 0.25], [-0.43, 0.25, -0.38]]}], "infrared_active_frequencies_cm-1": [85, 124, 130, 157, 173, 191, 240, 249, 264, 312, 416, 428], "permittivity_that_each_adds": [0.0, 0.0, 0.0, 0.01, 0.01, 0.01, 0.01, 0.0, 0.0, 0.04, 0.04, 0.19], "other_optical_frequencies_cm-1": [87, 230], "highest_polar_longitudinal_frequency_cm-1": 437}, "ground_state": {"method": "r²SCAN", "program": "dft", "energy_above_hull_meV_per_atom": 0, "magnetic_order": "none"}, "notes_on_the_results": {"notes": ["The k-mesh may be coarse for the vibrations. It wasn't refined further, since a small error in their forces would change the static permittivity by under 4%.", "Of the 0.30 that the ions add to the mean permittivity, 0.19 comes from the vibration at 428 cm⁻¹ (kinetic energy 67% S and 31% Nb), 0.04 from that at 312 cm⁻¹ (40% Se, 40% Nb and 16% S) and 0.04 from that at 416 cm⁻¹ (84% S and 14% Nb). The polar vibrations' mean frequency, weighted by what each adds and taken over inverse squares, is 360 cm⁻¹. That leaves out those under 173 cm⁻¹, which together add only 0.01.", "The lowest optical vibration's kinetic energy is 81% Cu and 11% Se, and the highest one's 67% S and 31% Nb."]}, "run_times": {"this_property": ["r²SCAN DFPT Γ-point phonons, permittivity and Born charges with their ground state (8 atoms, 108 k-points, further k-points of its own for the field's response): 32 s on 16 vCPUs (AMD EPYC)."]}}